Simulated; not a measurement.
{"formula": "V2Au3", "space_group": "P4/nmm", "property": "magnetic ground state among collinear orders", "method": {"name": "r²SCAN", "program": "dft", "known_error": "On metals of V to Ni other than oxides and halides in our tests, it told rightly whether a magnet has a net moment or is an antiferromagnet in 82 of 96, made strong magnets' net moments 14% too large on average, and gave moments to 13 of 22 that have no magnetic order. Its competing phases and elements may have used any of our builds. Put on one zero, their energies agreed within 0.13 meV per atom in nine of ten, but about one magnetic run in fifty ended in another state."}, "notes": ["The moments are spins alone, and a site's is that within a sphere whose radius is about 0.4 of its atom's shortest bond.", "A label such as V1 counts that element's sites, in the structure's order.", "The values with spin–orbit coupling rest on a further run, with no atom moved and the spins started along c. All the others leave it out.", "Plain r²SCAN's moments in the antiferromagnetic metals that we tested were about right where the measured ones are large, but 1 to 2 μB too high where those are about 2 μB or less. Plain r²SCAN also gives moments, small or large, to many metals that have no magnetic order.", "r²SCAN's large moments on V made several metals' volumes over 5% too large in our tests."], "caution": "Some of these results are doubtful; see the notes after them.", "values": {"magnetic_order": "antiferromagnetic", "kind_of_order_is_decided_in_this_method": true, "net_moment_μB_per_formula_unit": 0.0, "site_moments_μB": {"V1": [1.89, -1.89], "V2": [2.15, -2.15]}, "with_spin_orbit": {"sizes_of_spin_moments_μB": {"V": {"from": 1.87, "to": 2.11}}}, "without_it_on_the_same_k_points": {"sizes_of_spin_moments_μB": {"V": {"from": 1.89, "to": 2.14}}}, "list_of_orders": [{"order": "the ground state's order (spins opposed in all of the V1–V1 pairs at 2.84 Å, all of the V1–V2 pairs at 4.90 Å and all of the V2–V2 pairs at 4.95 Å)", "energy_meV_per_magnetic_atom": -162}, {"order": "spins opposed in all of the V1–V1 pairs at 2.84 Å, none of the V1–V2 pairs at 4.90 Å and all of the V2–V2 pairs at 4.95 Å", "energy_meV_per_magnetic_atom": -124}, {"order": "spins opposed in half of the V1–V1 pairs at 2.84 Å, half of the V1–V2 pairs at 4.90 Å and half of the V2–V2 pairs at 4.95 Å", "energy_meV_per_magnetic_atom": -85}, {"order": "parallel spins (1.0 to 2.0 μB on V)", "energy_meV_per_magnetic_atom": 0}]}, "structure": {"origin_choice": 2, "cell": {"a": 3.374, "c": 14.441}, "sites": [["V", "2c", 0.25, 0.25, 0.0531], ["V", "2c", 0.25, 0.25, 0.6501], ["Au", "2c", 0.25, 0.25, 0.2534], ["Au", "2c", 0.25, 0.25, 0.4468], ["Au", "2c", 0.25, 0.25, 0.856]], "relaxed_in": "r²SCAN", "starting_structure": "a calculated one from the Open Quantum Materials Database"}, "ground_state": {"method": "r²SCAN", "program": "dft", "energy_above_hull_meV_per_atom": 33}, "notes_on_the_results": {"notes": ["By their coarse meshes of k-points, the list's energies can be several meV off.", "Spins are opposed in all of the V1–V1 pairs at 2.84 Å and in none at 3.37 Å. The spins form alternating (100) layers, 1.7 Å apart.", "This is the lowest state found from 22 collinear starts. The list's distances and energies, per V, are from rougher runs with fewer k-points, on one structure close to the final one. With the two compared states relaxed and with the full k-points, this state lies 123 meV per V below parallel spins. The list leaves out further states, from −55 up."]}}